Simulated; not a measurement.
{"formula": "Hf4Ti2Ga3C3", "space_group": "C2/c", "property": "plasma frequency and Fermi velocity", "method": {"name": "r²SCAN", "program": "The DFT code and BoltzTraP2 26.3.1", "known_error": "In our tests on 28 metals, its plasma frequencies missed the measured ones by 13% in the median and were mostly too high, most of all in the magnets Fe and FeSn, at 1.7 and 2.6 times the measured."}, "notes": ["BoltzTraP2 interpolated the bands from 3383 irreducible k-points. The sums over the Fermi surface are at 300 K, without spin–orbit coupling. The plasma frequency is Drude's, unscreened. All electrons are taken to have one mean free path λ, which isn't calculated. Correlations that make electrons heavier are left out."], "structure": {"cell": {"a": 9.646, "b": 5.569, "c": 14.018, "beta": 103.23}, "sites": [["Hf", "8f", 0.1142, 0.0823, 0.0927], ["Hf", "8f", 0.2187, 0.0838, 0.4073], ["Ti", "8f", 0.0569, 0.4162, 0.9192], ["Ga", "4e", 0, 0.8773, 0.25], ["Ga", "8f", 0.1471, 0.4361, 0.2499], ["C", "4c", 0.25, 0.25, 0], ["C", "8f", 0.082, 0.254, 0.5]], "relaxed_in": "r²SCAN", "starting_structure": "a calculated one from the Open Quantum Materials Database"}, "values": {"plasma_frequency_eV": 3.75, "rms_fermi_velocity_1e5_m_per_s": 5.19, "resistivity_times_mean_free_path_1e-16_ohm_m2": 19.2, "lowest_plasma_frequency_eV": 1.76, "highest_plasma_frequency_eV": 4.43, "resistivity_times_mean_free_path_along_best_axis_1e-16_ohm_m2": 14.1, "resistivity_times_mean_free_path_along_worst_axis_1e-16_ohm_m2": 65.1}, "ground_state": {"method": "r²SCAN", "program": "dft", "energy_above_hull_meV_per_atom": 20, "magnetic_order": "none"}, "notes_on_the_results": {"notes": ["The plasma frequency is 4.43 eV along a, 4.41 along b and 1.76 normal to the ab plane, with a root mean square of 3.75. On their own k-mesh, these sums have 0.30 states per eV and atom at the Fermi level.", "The resistivity times λ is 14.1 × 10⁻¹⁶ Ω m² along a, 14.3 along b and 65.1 normal to the ab plane, with a harmonic mean of 19.2."]}, "run_times": {"this_property": ["r²SCAN single point with band energies, 13 runs (24 atoms, 144 k-points): from 38 s (bands at 61 k-points) to 5.0 min (bands at 846 k-points) on 16 vCPUs (Intel Xeon), summing to 38 min.", "BoltzTraP2, band interpolation and Boltzmann transport, 4 runs (24 atoms, 7 bands): from 5 s (61 irreducible k-points) to 13 s (1,214 irreducible k-points) on 4 vCPUs (AMD EPYC), summing to 31 s.", "BoltzTraP2, band interpolation and Boltzmann transport (24 atoms, 7 bands, 3,383 irreducible k-points): 27 s on 32 vCPUs (Intel Xeon).", "Together these used 10 vCPU-hours."]}}